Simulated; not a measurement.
{"formula": "KCuRhF6", "space_group": "Imma", "property": "relaxed structure and formation energy", "method": {"name": "r²SCAN+U (U = 3 eV on Cu)", "program": "dft", "known_error": "On oxides, oxysalts and halides of mono- and divalent Cu in our tests, each left out of the fit of its elements' energies, it missed measured formation enthalpies by 0.02 eV per atom on average. Its competing phases and elements may have used any of our builds. Put on one zero, their energies agreed within 0.13 meV per atom in nine of ten, but about one magnetic run in fifty ended in another state."}, "notes": ["A learned potential took the relaxation's first steps, and DFT finished it. No distortion of lower symmetry was looked for, except any that an order of spins or orbitals brings, so the crystal may be unstable against one.", "The hull is built from a list of measured and predicted phases of these elements, in the same method. Most of those were relaxed by a learned potential and then loosely by DFT, which in a few left the potential's cell as it was.", "The energies of the metals with a U, and of O₂, F₂ and Cl₂, each have a shift that is fitted to measured formation enthalpies.", "A label such as F1 counts that element's sites, in the structure's order.", "The formation energy is relative to bcc K, Cu's fitted energy, fcc Rh and F₂'s fitted energy.", "Our list of phases has no other structure of this formula, so none was compared.", "In our tests on five chlorides and bromides, the gap in r²SCAN with a U was up to 1.5 eV too narrow. We have tested no fluoride, whose gap may be several eV too narrow.", "r²SCAN+U can choose the wrong magnetic order, or give one to a crystal that really has none.", "Where Cu is beyond divalent, the gap and the moments can be false: r²SCAN with a U gave both to LaCuO₃, whose films are paramagnetic metals (Wang et al., arXiv:2504.07369, 2025)."], "caution": "Some of these results are doubtful; see the notes after them.", "values": {"formation_energy_eV_per_atom": -2.138, "energy_above_hull_meV_per_atom": 16, "band_gap_eV": 1.64, "gap_is_direct": false, "least_direct_gap_eV": 1.67, "density_g_per_cm3": 3.88, "volume_Å3_per_atom": 15.2, "magnetic_order": "antiferromagnetic", "kind_of_order_is_decided_in_this_method": true, "net_moment_μB_per_formula_unit": 0.0, "dimensions_of_bonding": 3, "is_polar": false, "nearest_neighbours_Å": {"Cu–F": 1.86, "Rh–F": 1.98, "K–F": 2.79}, "neighbours": {"K": "9 F (1 at 2.79, 4 at 2.99 and 4 at 3.19 Å) [2 more F at 3.49 Å]", "Cu": "6 F (2 at 1.86 and 4 at 2.08 Å) [CuF₆ octahedron, uneven bonds, angles 83 to 97°]", "Rh": "6 F (4 at 1.98 and 2 at 1.99 Å) [RhF₆ octahedron, angles 82 to 98°]", "F1": "2 Cu at 1.86 Å (140° apart) and 1 K at 2.79 Å", "F2": "2 Rh at 1.99 Å (132° apart)", "F3": "1 Rh at 1.98 Å, 1 Cu at 2.08 Å (Rh–F–Cu 131°) and 2 K at 2.99 and 3.19 Å"}, "shortest_distances_of_other_pairs_Å": {"Cu–Cu": 3.49, "Rh–Rh": 3.63, "Cu–Rh": 3.69, "K–Cu": 3.85, "K–K": 3.92}, "lowest_mixture_of_other_formulas": [{"formula": "KCuF3", "space_group": "I4/mcm", "share_of_atoms": 0.556, "formation_energy_eV_per_atom": -2.417, "structure_is_from": "the Materials Project"}, {"formula": "RhF3", "space_group": "R-3c", "share_of_atoms": 0.444, "formation_energy_eV_per_atom": -1.827, "structure_is_from": "the Materials Project"}], "energy_above_that_mixture_meV_per_atom": 16}, "structure": {"cell": {"a": 6.983, "b": 7.27, "c": 10.776}, "sites": [["K", "4e", 0, 0.25, 0.5682], ["Cu", "4c", 0.25, 0.25, 0.25], ["Rh", "4a", 0, 0, 0], ["F", "4e", 0, 0.25, 0.3097], ["F", "4e", 0, 0.25, 0.9257], ["F", "16j", 0.213, 0.0473, 0.1164]], "relaxed_in": "r²SCAN+U (U = 3 eV on Cu)", "before_relaxation": {"source": "a calculated one from the Alexandria database", "space_group": "Imma", "cell": {"a": 7.165, "b": 7.365, "c": 10.77}, "sites": [["K", "4e", 0, 0.25, 0.5829], ["Cu", "4c", 0.25, 0.25, 0.25], ["Rh", "4a", 0, 0, 0], ["F", "4e", 0, 0.25, 0.3145], ["F", "4e", 0, 0.25, 0.9238], ["F", "16j", 0.2097, 0.0439, 0.1188]]}}, "notes_on_the_results": {"notes": ["Through its 6 F, Cu shares corners with 2 Cu (Cu–F–Cu 140°) and 4 Rh. Through its 6 F, Rh shares corners with 4 Cu and 2 Rh (Rh–F–Rh 132°). That count leaves out K.", "Occupations of the d shells' natural orbitals, out of 1 for each spin, with U = 3 eV on Cu: Cu, majority 1.00, 0.99 × 4 and minority 1.00 × 3, 0.99, 0.20.", "The electrons with a U may settle in several states, and this is the lowest that a search found in this cell.", "The band gap is indirect, from Γ to the zone-boundary point k = (0.5, 0, 0.5). The least direct gap lies at Γ. Here k is in the reciprocal axes of the conventional cell."]}, "run_times": {"relaxation_and_ground_state": ["The learned potential PET-MAD, first guess at the structure, which DFT may not use (18 atoms): 18 s on 4 vCPUs (AMD EPYC).", "r²SCAN+U single point, 9 runs (18 atoms): from 13 s (48 k-points, light settings) to 40 s (48 k-points, spin-polarised, light settings) on 4 vCPUs (Intel Xeon), summing to 4.1 min.", "r²SCAN+U single point, 9 runs (spin-polarised): from 20 s (36 atoms, 24 k-points, light settings) to 39 s (36 atoms, 32 k-points, light settings) on 16 vCPUs (Intel Xeon), summing to 4.5 min.", "r²SCAN+U search for the lowest filling of the orbitals, 2 runs (18 atoms, spin-polarised, light settings): 38 s (16 k-points) and 64 s (2×2×2 k-mesh) on 4 vCPUs (Intel Xeon).", "r²SCAN+U relaxation (18 atoms, 48 k-points, spin-polarised, 7 steps): 22 s on 16 vCPUs (Intel Xeon).", "r²SCAN+U single point with band energies, 3 runs (18 atoms, 144 k-points, spin-polarised): from 28 s (bands at 20 k-points) to 66 s (bands at 90 k-points) on 16 vCPUs (Intel Xeon), summing to 2.3 min.", "Together these used 2.3 vCPU-hours."]}}